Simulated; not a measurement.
{"formula": "Zr3CuO", "space_group": "Cmcm", "property": "dilute substitutional solute", "of": {"solute": "As"}, "method": {"name": "r²SCAN supercell, relaxed in a fixed cell and corrected for its strain", "program": "our DFT code", "known_error": "In pure non-magnetic metals, plain r²SCAN missed 22 measured heats of solution by 0.13 eV on average and up to 0.5, 32 changes of volume by 0.6 Å³ and up to 3.8, with transition metals' the worst, and 18 bindings with a vacancy by 0.07 eV and up to 0.2, and all three heats at saturation were 0.3 to 0.7 eV too high; no compound was checked."}, "notes": ["One atom of As took the place of one of Cu or O or Zr in a supercell of 60 atoms that repeats every 10.1 Å, and the atoms were relaxed in the fixed cell. Each of four unlike sites was calculated.", "An element's sites are numbered in the order in which the structure lists them.", "The remaining notes are on the crystal's structure and ground state.", "r²SCAN binds monovalent Cu in oxides too weakly against divalent Cu and the metal, by about 0.1 eV for each Cu atom in our test against measurement. So it makes Cu₂O unstable against CuO and Cu, though the real one is stable."], "structure": {"cell": {"a": 3.366, "b": 11.081, "c": 8.811}, "sites": [["Zr", "4c", 0, 0.059, 0.25], ["Zr", "8f", 0, 0.3686, 0.054], ["Cu", "4c", 0, 0.751, 0.25], ["O", "4a", 0, 0, 0]], "relaxed_in": "r²SCAN", "starting_structure": "a calculated one from the Alexandria database"}, "values": {"replaces": "Cu", "heat_of_solution_from_its_element_eV": -2.72, "chemical_potential_of_the_replaced_atom_for_that_heat_from_its_element_eV": -0.34, "heat_of_solution_at_saturation_eV": 0.2, "change_of_volume_Å3_per_solute_atom": 1.4}, "ground_state": {"method": "r²SCAN", "program": "our DFT code", "energy_above_hull_meV_per_atom": 8, "magnetic_order": "none"}, "repeats": [{"of": "a solute", "report": ["As as a solute, by VASP in r²SCAN, with the atoms where our DFT code left them, and our DFT code's values in brackets: its heat of solution is −2.74 eV (−2.72), its heat at saturation is 0.18 eV (0.20) and it changes the volume by 1.4 Å³ (1.4).", "Only the sites that gave those values were repeated. The repeat keeps the first calculation's atoms and supercell, so it doesn't show whether a lower form was missed, or test the supercell's size. It takes the first calculation's corrections for finer k-points and for the cell's swelling, its bulk modulus, and its chemical potentials as counted from the elements."], "run_times": {"this_calculation": ["Our DFT code, r²SCAN single point (10 atoms, 96 k-points): 7 s on 4 vCPUs (Intel Xeon 6975P-C)."]}}], "notes_on_the_results": {"notes": ["Its heat of solution on Cu is −2.72 eV, counted from black As (space group Cmce, not its usual form), so dissolving it gives off heat. That is for the growth of the host that favours the solute most, with a chemical potential, counted from the element at 0 K, of −0.34 eV for Cu, in equilibrium with solid Zr₂O from OQMD, solid Zr₄Cu₂O (structure by analogy) and solid Zr₃O from the Materials Project. The heat would be −1.00 eV on O, −0.04 eV on Zr2 and 0.63 eV on Zr1, in the growth that favours each. So those differences needn't be site preferences. The As prefers the site of Cu to that of O by 1.73 eV where the host is grown poorest in Cu or O, and the site of Cu to that of O by 1.75 eV where it is poorest in Zr. At saturation the heat on Cu is 0.20 eV, with chemical potentials, counted from the elements at 0 K, of −2.90 eV for As and −0.32 eV for Cu, in equilibrium with solid Zr₂O from OQMD, solid Zr₄Cu₂O (structure by analogy), solid Zr₃As from the Materials Project and solid ZrO (structure by analogy). That heat depends on how stable solid Zr₂O, solid Zr₄Cu₂O and solid ZrO really are, for which only a predicted structure was used. The higher the heat at saturation, the less dissolves.", "With the As on Cu, relaxing moves the nearest atoms: 8 Zr by under 0.01 Å on average. The As ends 0.02 Å off the site, and as nearest neighbours has 8 Zr at 2.72 to 2.91 Å. By the cell's stress and the host's bulk modulus, each atom of As would swell the crystal by 1.4 Å³, or 9% of a mean atom's volume. This state has no moments, and no run started with one on the solute.", "On O the As would change the volume by +20.0 Å³, and has 6 Zr at 2.54 Å. On Zr2 it would change the volume by −1.0 Å³, ends 0.68 Å off the site, and has 3 Cu at 2.58 to 2.61 Å, 2 Zr at 2.75 Å and 2 O at 2.91 Å. On Zr1 it would change the volume by +1.3 Å³, ends 0.96 Å off the site, and has 2 Cu at 2.34 Å.", "No site between the atoms was calculated. Each cell was relaxed again after the As had been pushed 0.3 Å off its place, so that no symmetry could hold it. That gained no more than 0.02 eV. A lower form may still have been missed. Zero-point motion and the entropy of vibrations are left out."]}, "run_times": {"this_property": ["Our DFT code, r²SCAN single point (10 atoms, 864 k-points): 52 s on 4 vCPUs (Intel Xeon Platinum 8259CL).", "Our DFT code, r²SCAN single point, 10 runs: from 13 s (10 atoms, 864 k-points) to 5.8 min (60 atoms, 144 k-points) on 16 vCPUs, summing to 20 min.", "Our DFT code, r²SCAN relaxation in a fixed cell, 12 runs (60 atoms, 16 k-points): from 25 s (5 steps) to 2.5 min (6 steps) on 16 vCPUs, summing to 14 min.", "Its runs, timed or not, include those on the perfect crystal, but not any shared ones behind its elements' energies and its competing phases."]}}